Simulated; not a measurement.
{"formula": "Ca8PdSn2", "space_group": "C2/m", "property": "relaxed structure and formation energy", "method": {"name": "r²SCAN", "program": "dft", "known_error": "On alloys and other crystals with few anions or none in our tests, it missed measured formation enthalpies by 0.05 eV per atom and volumes by 1.5% on average. Its competing phases and elements may have used any of our builds. Put on one zero, their energies agreed within 0.13 meV per atom in nine of ten, but about one magnetic run in fifty ended in another state."}, "notes": ["A learned potential took the relaxation's first steps, and DFT finished it. No distortion of lower symmetry was looked for, except any that an order of spins or orbitals brings, so the crystal may be unstable against one.", "The values with spin–orbit coupling rest on a further run, with no atom moved. All the others leave it out.", "The hull is built from a list of measured and predicted phases of these elements, in the same method. Most of those were relaxed by a learned potential and then loosely by DFT, which in a few left the potential's cell as it was.", "In our tests the cohesive energies of 22 transition metals missed by 0.4 eV per atom on average, and a compound carries its elements' errors in proportion.", "The states at the Fermi level are averaged over about 0.1 eV.", "A label such as Ca1 counts that element's sites, in the structure's order.", "The formation energy is relative to fcc Ca, fcc Pd (ferromagnetic in r²SCAN, unlike the real metal; the moments lower that metal by about 10 meV per Pd atom) and grey Sn.", "Our list of phases has no other structure of this formula, so none was compared.", "r²SCAN puts grey tin, the reference for Sn, about 0.1 eV per atom too far below white tin, the metal (against the real difference in Mehl et al., arXiv:2010.07168). So a metal's formation energy can be about 0.1 eV too high for each Sn atom, as our fit to measured intermetallics also finds, with a wide scatter. That changes its energy above the hull only where elemental Sn is a competing phase."], "values": {"formation_energy_eV_per_atom": -0.515, "energy_above_hull_meV_per_atom": 57, "cohesive_energy_eV_per_atom": 3.0, "band_gap_eV": 0.0, "states_at_fermi_level_per_eV_per_atom": 0.34, "unenhanced_sommerfeld_coefficient_mJ_per_K2_per_mol_of_atoms": 0.79, "density_g_per_cm3": 3.2, "volume_Å3_per_atom": 31.32, "magnetic_order": "none", "formation_energy_with_spin_orbit_eV_per_atom": -0.515, "band_gap_with_spin_orbit_eV": 0.0, "states_at_fermi_level_with_spin_orbit_per_eV_per_atom": 0.34, "dimensions_of_bonding": 3, "is_polar": false, "nearest_neighbours_Å": {"Ca–Pd": 2.99, "Ca–Sn": 3.21}, "neighbours": {"Ca1": "1 Pd at 2.99 Å, 2 Sn at 3.45 Å and 6 Ca at 3.49 to 3.70 Å", "Ca2": "1 Pd at 2.99 Å, 3 Sn (1 at 3.34 and 2 at 3.35 Å) and 6 Ca at 3.52 to 3.63 Å", "Ca3": "3 Sn (1 at 3.21 and 2 at 3.38 Å) and 10 Ca at 3.55 to 4.13 Å [1 more Sn at 4.07 Å]", "Ca4": "2 Pd at 3.16 Å, 1 Sn at 3.33 Å and 8 Ca (5 at 3.37 to 3.52 and 3 at 4.04 to 4.13 Å)", "Pd": "8 Ca (4 at 2.99 and 4 at 3.16 Å) [cube]", "Sn": "9 Ca at 3.21 to 3.45 Å [1 more Ca at 4.07 Å]"}, "lowest_mixture_of_other_formulas": [{"formula": "Ca2Sn", "space_group": "Pnma", "share_of_atoms": 0.545, "formation_energy_eV_per_atom": -0.766, "structure_is_from": "the Materials Project"}, {"formula": "Ca5Pd", "space_group": "Pnma", "share_of_atoms": 0.273, "formation_energy_eV_per_atom": -0.283, "structure_is_by_analogy": true}, {"formula": "Ca3Pd", "space_group": "Pnma", "share_of_atoms": 0.182, "formation_energy_eV_per_atom": -0.424, "structure_is_from": "the Materials Project"}], "energy_above_that_mixture_meV_per_atom": 57}, "structure": {"cell": {"a": 18.882, "b": 5.333, "c": 7.243, "beta": 109.12}, "sites": [["Ca", "4i", 0.0959, 0, 0.4204], ["Ca", "4i", 0.1496, 0, 0.942], ["Ca", "4i", 0.2953, 0, 0.7175], ["Ca", "4i", 0.4781, 0, 0.208], ["Pd", "2a", 0, 0, 0], ["Sn", "4i", 0.3158, 0, 0.2953]], "relaxed_in": "r²SCAN", "before_relaxation": {"source": "a calculated one from the Alexandria database", "space_group": "C2/m", "cell": {"a": 18.827, "b": 5.37, "c": 7.254, "beta": 109.2}, "sites": [["Ca", "4i", 0.0966, 0, 0.4224], ["Ca", "4i", 0.1501, 0, 0.9433], ["Ca", "4i", 0.2965, 0, 0.7184], ["Ca", "4i", 0.4788, 0, 0.21], ["Pd", "2a", 0, 0, 0], ["Sn", "4i", 0.316, 0, 0.2948]]}}, "notes_on_the_results": {"notes": ["No moments survive from a start with parallel spins."]}, "run_times": {"relaxation_and_ground_state": ["The learned potential PET-MAD, first guess at the structure, which DFT may not use (11 atoms): 12 s on 4 vCPUs (Intel Xeon).", "r²SCAN single point, 2 runs (11 atoms): 15 s (120 k-points, light settings) and 36 s (36 k-points, spin-polarised) on 4 vCPUs (AMD EPYC).", "r²SCAN single point, 2 runs (11 atoms): 12 s (315 k-points) and 16 s (120 k-points, spin-polarised, light settings) on 16 vCPUs (AMD EPYC).", "r²SCAN relaxation (11 atoms, 120 k-points, 5 steps): 14 s on 16 vCPUs (AMD EPYC).", "r²SCAN single point with band energies (11 atoms, 144 k-points, bands at 204 k-points): 23 s on 16 vCPUs (AMD EPYC).", "r²SCAN single point with density of states (11 atoms, 72 k-points, 576-point k-mesh for the density of states): 15 s on 16 vCPUs (AMD EPYC).", "r²SCAN+SOC single point with density of states (11 atoms, 72 k-points, 576-point k-mesh for the density of states): 56 s on 16 vCPUs (AMD EPYC).", "Together these used 40 vCPU-minutes."]}}